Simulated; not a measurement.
{"material": "amorphous Al₇₈Hf₁₆Ta₆ oxide", "nominal_atomic_percent": {"Al": 29.55, "Hf": 6.06, "O": 62.12, "Ta": 2.27}, "how_its_cells_were_made": "The learned potential PET-MAD-S 1.6 cooled 6 melts of about 101 atoms (starting temperature 2900 to 3600 K) at 64 to 78 K/ps, with its pressure corrected to DFT's, to 45% of their starting temperature, and then to 300 K in a few ps. VASP, in r²SCAN+rVV10 without spin, then relaxed each glass's atoms and volume at 0 K. Springs kept the hot anions from pairing. So fast a quench leaves more disorder than a real glass has, and the composition may really crystallise or unmix.", "cells": 6, "density": {"method": "The volume that VASP's r²SCAN+rVV10 gave after the learned potential's quench.", "known_error": "It was 4% from the measured density (root mean square) in 45 oxide glasses and dense films.", "g_per_cm3": 4.98}, "thermal_conductivity": {"method": "Calculated by the harmonic theory of Allen and Feldman, in r²SCAN+rVV10 without spin, by our plane-wave PAW DFT code. That relaxed each cell's atoms again at its volume, to 0.003 eV/Å, and found its force constants by perturbation theory, at 500 eV and Γ. They were interpolated to 4×4×4 wavevectors, with the long-ranged forces of the Born charges. A mode's diffusivity sums its couplings to the others by the heat flux, and we gave that sum's delta function a Gaussian's standard deviation of 1.4 to 1.5 meV, which is four spacings of the lower half of the modes. The modes have Bose–Einstein statistics, and the structure is frozen at every temperature. Anharmonicity, the long free paths of sound waves, any electrons' heat and a film's interfaces are left out.", "known_error": "It usually reads low, and it failed its check on films. For about 55 bulk oxide glasses at room temperature, it gave a median 0.8 of the measured value, and 0.65 to 1.1 for eight in ten. About a quarter of those were measured as diffusivities, which we multiplied by our own heat capacities. For 19 oxide and nitride films the median was 0.8 too, but that range was 0.5 to 1.6, and it predicted the changes between one laboratory's films no better than assuming none. In–Zn and In–Ga–Zn oxides read 0.45 to 0.75, and no oxide of Hf or Zr could be checked. Other temperatures are nearly unchecked, and the cold values can be much lower still, as Si₃N₄'s was at 100 K.", "numerical_tests": "In tests on three to fourteen oxide cells each, other k-points, a higher cutoff or HSE06 moved the value at 300 K by under 2%. Twice the atoms moved Al₂O₃'s by 2%, and SiO₂'s by −1 ± 8%. VASP's force constants, with our own sum, agreed within 3% in two cells.", "at_300_k_w_per_m_k": 1.14, "its_standard_error_over_the_cells": 0.03, "by_cell_at_300_k_w_per_m_k": {"1": 1.15, "2": 1.1, "3": 1.12, "4": 1.22, "5": 1.04, "6": 1.23}, "thermal_diffusivity_at_300_k_mm2_per_s": 0.45, "by_temperature_w_per_m_k": {"100 K": 0.42, "150 K": 0.671, "200 K": 0.874, "250 K": 1.03, "300 K": 1.14, "400 K": 1.29, "500 K": 1.38, "600 K": 1.43}}, "minimum_thermal_conductivity": {"method": "Cahill and Pohl's formula, for comparison, with the speeds of sound from Voigt's averages of VASP's r²SCAN+rVV10 elastic constants. For those a learned potential proposed how the ions follow a strain.", "known_error": "For about 75 oxides and nitrides, the value at 300 K was a median 1.0 times the measured one, and 0.7 to 1.6 for eight in ten. Such cells' Young's moduli average about a fifth under the measured ones, so the speeds are probably a tenth low.", "longitudinal_and_transverse_speeds_km_per_s": [6.45, 3.48], "at_300_k_w_per_m_k": 1.2, "at_high_temperature_w_per_m_k": 1.5}, "thermodynamics": {"method": "Our harmonic sums over the same r²SCAN+rVV10 modes of our DFT code, at constant volume.", "known_error": "They weren't checked against measurements. They leave out anharmonicity, expansion, the glass transition and the configurational entropy.", "heat_capacity_j_per_g_k": {"100 K": 0.159, "150 K": 0.27, "200 K": 0.368, "250 K": 0.447, "300 K": 0.509, "400 K": 0.594, "500 K": 0.644, "600 K": 0.676}, "vibrational_entropy_at_300_k_j_per_k_and_mole_of_atoms": 14.6, "zero_point_energy_mev_per_atom": 85.7}, "vibrations": {"method": "Our sums over the same harmonic r²SCAN+rVV10 modes and Allen–Feldman diffusivities of our DFT code, with the cells pooled. A participation ratio is 1 where all atoms share a mode's energy equally.", "known_error": "They weren't checked against measurements. In four cells of various glasses, VASP's wavenumbers agreed within about 5 cm⁻¹ (root mean square). So small a cell describes the lowest band poorly, and overstates a localised mode's participation ratio.", "columns": ["per cent of the modes", "their mean diffusivity in mm²/s", "per cent of the conductivity at 300 K", "their mean participation ratio at Γ", "per cent of the infrared intensity at Γ, by the Born charges of every cell"], "by_wavenumber_per_cm": {"0 to 100": [4.3, 0.749, 10.7, 0.14, 0.6], "100 to 200": [11.5, 0.471, 17.3, 0.31, 2.8], "200 to 300": [14.1, 0.491, 20.5, 0.46, 6.2], "300 to 400": [14.6, 0.486, 18.8, 0.46, 12.1], "400 to 500": [13.3, 0.454, 13.8, 0.44, 16.3], "500 to 600": [12.0, 0.37, 8.6, 0.4, 17.0], "600 to 700": [10.7, 0.297, 5.0, 0.36, 20.2], "700 to 800": [9.2, 0.263, 3.0, 0.27, 14.1], "800 to 900": [7.2, 0.269, 1.9, 0.21, 7.8], "900 to 1000": [2.7, 0.216, 0.5, 0.1, 2.3], "1000 to 1100": [0.3, 0.047, 0.0, 0.02, 0.6]}}, "dielectric_response": {"method": "Perturbation theory in r²SCAN+rVV10 by our DFT code, on a shifted 2×2×2 mesh, with the ions' part from the harmonic modes at Γ. One soft mode can dominate that part in a cell, so these are medians over every cell.", "known_error": "These weren't themselves checked against measurements. In 356 oxide cells both constants were a median 2% above those of a method in VASP, whose static constant erred by about 25% against measured oxides. That one was 1.6 to 1.8 times too high for five of nine films with much La or Zr, and only 0.4 to 0.6 of the four highest measured constants, those of Nb₂O₅, SrTa₂O₆, LaLuO₃ and a bismuth borate.", "electronic_dielectric_constant": 3.27, "static_dielectric_constant": 11.6, "mean_born_charges_e": {"Al": 2.89, "Hf": 4.62, "O": -2.01, "Ta": 5.11}}, "run_times": ["r²SCAN+rVV10 relaxation, perturbation theory with a field and Allen–Feldman sums in our DFT code, 6 runs (100 to 103 atoms): 390 to 507 s each on 16 vCPUs (AMD EPYC)."]}